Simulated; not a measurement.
{"formula": "Cu2Si", "space_group": "I4_1/amd", "property": "Bader charges", "method": {"name": "r²SCAN, with Bader's analysis of the density", "program": "our DFT code", "known_error": "In our tests on over 100 crystals, our DFT code's and VASP's mean charges of an element differed by 0.01 e in the median, and by about 0.3 e at most, in perchlorates, where our DFT code's match a calculation with all the electrons."}, "notes": ["A Bader charge is not an oxidation state: in a salt it's usually smaller, and in an alloy it also counts how the atoms share the space.", "Our own script averages the atoms' charges, and gives any maximum of the density on a bond between two like atoms of a non-metal or metalloid to those atoms.", "Electrons between the atoms, as in an electride, count as an atom's unless the density has a maximum there."], "caution": "The crystal's structure or ground state is in some doubt; see the notes after the results.", "values": {"mean_charges_e": {"Cu": 0.01, "Si": -0.03}, "mean_basin_volumes_Å3": {"Cu": 11.1, "Si": 13.5}}, "structure": {"origin_choice": 2, "cell": {"a": 3.619, "c": 21.81}, "sites": [["Cu", "8e", 0, 0.25, 0.1244], ["Cu", "8e", 0, 0.25, 0.7905], ["Si", "8e", 0, 0.25, 0.293]], "relaxed_in": "r²SCAN", "starting_structure": "a calculated one from the Alexandria database"}, "ground_state": {"method": "r²SCAN", "program": "our DFT code", "energy_above_hull_meV_per_atom": 105, "magnetic_order": "none"}, "notes_on_the_results": {"notes": ["The remaining notes are on the crystal's structure and ground state.", "Another structure of this formula, one from Alexandria in space group P-62m, lies 8 meV per atom below the crystal."]}, "run_times": {"this_property": ["Our DFT code, r²SCAN single point with Bader charges (12 atoms, 675 k-points): 62 s on 4 vCPUs (Intel Xeon)."]}}